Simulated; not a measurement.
{"material": "amorphous Ge₃₈Sb₁₉S₄₃", "nominal_atomic_percent": {"Ge": 38.0, "S": 43.0, "Sb": 19.0}, "how_its_cells_were_made": "A learned potential (a NEP) cooled 6 melts of about 100 atoms (starting temperature 1200 K) at 0.7 K/ps, under 0.3 GPa, and another, PET-MAD, annealed them. VASP, in r²SCAN+rVV10 without spin, then relaxed each glass's atoms and volume at 0 K. The melts were cooled under a load, which was chosen to bring six trial glasses near their measured densities. So fast a quench leaves more disorder than a real glass has, and the composition may really crystallise or unmix.", "cell": "Number 5 of 6. One cell's values scatter about the glass's.", "atoms_in_the_cell": {"Ge": 37, "S": 42, "Sb": 18}, "structure": {"method": "A learned potential's quench, last relaxed in r²SCAN+rVV10 by our DFT code.", "cubic_cell_side_angstrom": 13.456, "positions_angstrom": {"Ge": [[11.52, 4.64, 12.48], [10.71, 11.47, 6.38], [10.27, 5.34, 1.2], [5.9, 6.21, 1.19], [7.32, 6.18, 5.14], [0.57, 8.65, 8.6], [4.23, 3.07, 5.42], [7.64, 4.02, 3.89], [10.09, 4.23, 7.95], [1.4, 4.51, 0.42], [13.07, 6.69, 5.77], [11.43, 13.4, 1.41], [5.05, 13.0, 4.6], [7.83, 12.24, 2.35], [2.52, 1.89, 9.06], [6.7, 2.62, 5.68], [12.99, 1.67, 0.69], [9.72, 12.33, 9.61], [3.21, 10.49, 2.86], [5.73, 7.05, 7.07], [4.45, 0.78, 10.11], [1.89, 9.15, 5.36], [10.14, 4.94, 10.41], [10.25, 9.73, 2.61], [8.17, 6.75, 11.87], [7.61, 1.44, 13.43], [11.53, 1.05, 7.35], [8.77, 8.62, 8.99], [8.05, 4.28, 11.64], [0.2, 8.85, 0.79], [9.26, 6.28, 6.75], [11.12, 7.25, 2.65], [7.19, 9.61, 4.79], [2.15, 7.87, 13.03], [12.05, 10.93, 12.09], [2.18, 7.56, 10.43], [5.17, 8.06, 11.99]], "S": [[3.96, 9.16, 0.09], [11.3, 10.74, 9.99], [11.16, 6.07, 4.7], [8.07, 12.43, 11.1], [5.81, 2.08, 11.27], [7.56, 7.79, 3.59], [11.93, 3.23, 7.04], [7.23, 8.86, 11.91], [8.45, 6.66, 0.74], [2.11, 11.33, 4.91], [9.27, 10.54, 4.64], [7.07, 0.51, 4.91], [5.32, 5.9, 12.4], [7.56, 6.51, 8.51], [6.34, 9.34, 6.77], [8.79, 11.64, 7.75], [1.25, 5.47, 4.86], [8.61, 10.25, 1.24], [5.71, 13.4, 8.36], [0.6, 10.87, 1.8], [11.63, 9.05, 13.3], [0.08, 5.6, 12.37], [2.67, 3.07, 12.67], [10.15, 7.27, 10.7], [0.8, 10.96, 12.1], [13.13, 8.91, 5.38], [2.72, 6.2, 1.02], [3.1, 8.33, 3.73], [6.36, 13.09, 0.69], [10.81, 12.63, 12.83], [4.27, 8.49, 10.03], [10.45, 0.31, 5.6], [13.34, 7.28, 2.35], [11.73, 2.42, 12.43], [13.36, 13.27, 7.5], [10.62, 0.94, 9.45], [2.6, 8.52, 7.33], [5.86, 11.01, 3.53], [12.99, 6.46, 7.96], [9.55, 1.21, 1.95], [10.16, 8.27, 7.18], [2.95, 5.46, 10.19]], "Sb": [[13.45, 3.49, 2.55], [12.19, 11.56, 3.25], [3.72, 3.18, 2.74], [10.21, 3.35, 3.16], [3.17, 0.38, 2.34], [1.83, 0.81, 13.11], [6.32, 3.52, 1.64], [6.32, 3.96, 9.64], [8.06, 2.38, 7.99], [0.89, 0.99, 4.02], [1.28, 4.26, 8.87], [2.66, 1.18, 6.44], [0.56, 0.29, 9.91], [2.95, 5.22, 6.66], [3.86, 12.03, 6.94], [6.33, 11.32, 9.75], [4.14, 12.08, 11.61], [2.02, 11.3, 9.81]]}}, "density": {"method": "The volume that VASP's r²SCAN+rVV10 gave after the learned potential's quench.", "known_error": "It was about 4% under the measured density in 32 chalcogenide glasses and films.", "g_per_cm3": 4.24}, "thermal_conductivity": {"method": "Calculated by the harmonic theory of Allen and Feldman, in r²SCAN+rVV10 without spin, by our plane-wave PAW DFT code. That relaxed the cell's atoms again at its volume, to 0.003 eV/Å, and found its force constants by perturbation theory, at 300 eV and Γ. They were interpolated to 4×4×4 wavevectors. The long-ranged forces of the Born charges are left out in this cell, where the filled and empty levels at that k-point, which may be a defect's, lie within 0.5 eV, and the levels there are smeared by 0.05 eV. A mode's diffusivity sums its couplings to the others by the heat flux, and we gave that sum's delta function a Gaussian's standard deviation of 0.52 meV, which is four spacings of the lower half of the modes. The modes have Bose–Einstein statistics, and the structure is frozen at every temperature. Anharmonicity, the long free paths of sound waves, any electrons' heat and a film's interfaces are left out.", "known_error": "It usually reads low, and it failed its check on changes. For about 35 chalcogenide glasses and films at room temperature, it gave a median of about 0.75 of the measured value, and 0.6 to 1.15 for eight in ten. Most bulk selenides read about 0.7, as did Ge₂Sb₂Te₅, the best-measured film, while one laboratory's films and two Te-rich glasses mostly read high. It followed the changes among bulk Ge–Ga–Se glasses, but among like tellurides it did worse than assuming none. Other temperatures are unchecked, and many such glasses soften or crystallise below 600 K.", "at_300_k_w_per_m_k": 0.207, "along_x_y_and_z_at_300_k_w_per_m_k": [0.198, 0.206, 0.216], "by_temperature_w_per_m_k": {"100 K": 0.178, "150 K": 0.194, "200 K": 0.201, "250 K": 0.205, "300 K": 0.207, "400 K": 0.209, "500 K": 0.21, "600 K": 0.211}}, "run_times": ["r²SCAN+rVV10 relaxation, perturbation theory and Allen–Feldman sums in our DFT code (97 atoms): 605 s on 16 vCPUs (AMD EPYC)."]}